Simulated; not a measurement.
{"formula": "AgFeF4", "space_group": "Cmcm", "property": "orbital make-up of the electronic states", "method": {"name": "r²SCAN+U (U = 2.5 eV on Fe), with Löwdin's projections of the states", "program": "our DFT code", "known_error": "In our tests on eleven compounds of Cr to Ni, VASP's U, which acts on other orbitals than our DFT code's, gave the d states 1 to 9 points more of the valence edge, in one made the lowest empty state another band's, and moved the d states' centre up by up to 0.4 eV and the anion's p down by up to 0.6 in the five where those were compared, while another choice of orbitals often changes a share by 10 to 60% of itself."}, "notes": ["Our DFT code projects the states on free atoms' orbitals, made orthogonal by Löwdin's method, and our own script averages over energy, so counts and shares are approximate.", "A shell's centre is the mean energy of the middle 80% of its filled states, over all its element's atoms, and its marks are the means around their 10% and 90% points. Its count includes its share of the bonds, so a formally empty shell has one too.", "What a shell has below the lowest energy that is counted, as in the 2s bands of N, O and F, is left out, so its count can be short.", "Energies are from the valence-band top, and states are counted down to −12 eV. A shell may have gaps between its marks, so its centre is a mean and needn't be a level. Weight in a distant band can pull a mark far out, and the centre too.", "The U lowers the filled states of the shell that it acts on and raises the empty ones, so these figures depend on its size.", "The shares of the highest filled and the lowest empty state are means over any states that are degenerate with them. Those within 0.3 eV can differ, since a flatter band nearby can outweigh that state.", "The rest of the states lies in shells that aren't named, such as most elements' outer s, or in no orbital, as between the atoms. Most metals' empty p shells aren't projected on, so their neighbours' counts and shares take in part of that weight.", "The remaining notes are on the crystal's structure and ground state.", "In our tests on five chlorides and bromides, the gap in r²SCAN with a U was up to 1.5 eV too narrow. We have tested no fluoride, whose gap may be several eV too narrow.", "r²SCAN+U can choose the wrong magnetic order, or give one to a crystal that really has none."], "values": {"filled_shells": {"Ag 4d": {"electrons_per_atom": 10.0, "centre_eV": -0.67, "lower_mark_eV": -1.9, "upper_mark_eV": -0.3}, "Fe 3d": {"electrons_per_atom": 5.5, "centre_eV": -6.82, "lower_mark_eV": -8.3, "upper_mark_eV": -3.0}, "F 2p": {"electrons_per_atom": 5.7, "centre_eV": -4.17, "lower_mark_eV": -6.6, "upper_mark_eV": -2.6}}, "shares_within_0.3_eV_of_the_valence_band_top_percent": {"Ag 4d": 82, "F 2p": 16, "Fe 3d": 1, "the rest": 1}, "shares_within_0.3_eV_of_the_conduction_band_bottom_percent": {"Fe 3d": 91, "F 2p": 8, "the rest": 1}, "shares_of_the_highest_filled_state_percent": {"Ag 4d": 80, "F 2p": 19}, "shares_of_the_lowest_empty_state_percent": {"Fe 3d": 93, "F 2p": 6, "the rest": 1}}, "structure": {"cell": {"a": 3.886, "b": 11.3, "c": 7.513}, "sites": [["Ag", "4c", 0, 0.2771, 0.25], ["Fe", "4a", 0, 0, 0], ["F", "4b", 0, 0.5, 0], ["F", "4c", 0, 0.0492, 0.25], ["F", "8f", 0, 0.1624, 0.5636]], "relaxed_in": "r²SCAN+U (U = 2.5 eV on Fe)", "starting_structure": "a calculated one, made by putting other elements into a structure from the Materials Project or the Crystallography Open Database and relaxing it with the learned potential PET-OMat"}, "ground_state": {"method": "r²SCAN+U", "program": "our DFT code", "energy_above_hull_meV_per_atom": 11, "magnetic_order": "antiferromagnetic"}, "run_times": {"this_property": ["Our DFT code, r²SCAN+U single point with density of states (24 atoms, 80 k-points, 640-point k-mesh for the density of states, spin-polarised): 89 s on 16 vCPUs (AMD EPYC)."]}}